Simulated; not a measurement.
{"series": "Loss of H from MH(NMe2)2 as a radical, in the gas", "what_changes": "the central atom, M", "about": "These values are gathered from the members' own records, and the series may have further members that aren't given here. A pair of members is compared in the methods that have both. The methods disagree on it if two put it in opposite orders, each by more than any stated margin, and it's otherwise too close to tell if one is within that margin. Signs are counted likewise. A percentage is null where the mean size is within the margin. Agreement between methods doesn't show that they're right.", "quantities": [{"quantity": "the reaction's enthalpy at 298 K, in kJ/mol", "methods_and_checks": ["Single points, in Gaussian bases, on PBE0-D3(BJ) structures, with shared vibrational and spin–orbit terms. CCSD(T) is in a triple-zeta basis, with MP2's correction to quadruple zeta. A member may never have been made. The check that follows covers only the members that are marked as within it. On 36 measured main-group bond enthalpies (nearly all to H, halogens or alkyls, and none of them to Ga or In), ωB97M-V is off by a mean of 10 kJ/mol (3.1%), and passes the marks that were set beforehand."], "members": [{"member": "BH(NMe2)2", "ωB97M-V": 449.1, "PBE0-D3(BJ)": 423.6, "r²SCAN-D4": 419.7, "ωB97M(2)": 444.8, "CCSD(T)": 442.7}, {"member": "AlH(NMe2)2", "ωB97M-V": 375.5, "PBE0-D3(BJ)": 345.0, "r²SCAN-D4": 346.1, "ωB97M(2)": 365.5, "CCSD(T)": 365.0}, {"member": "GaH(NMe2)2", "ωB97M-V": 345.4, "PBE0-D3(BJ)": 330.1, "r²SCAN-D4": 328.5, "ωB97M(2)": 346.5, "CCSD(T)": 349.4}, {"member": "InH(NMe2)2", "note": "The DFT code warned of In(NMe2)2 in CCSD(T) (large singles), so that method's value is less sure.", "ωB97M-V": 300.2, "PBE0-D3(BJ)": 274.7, "r²SCAN-D4": 262.9, "ωB97M(2)": 296.9, "CCSD(T)": 293.7}], "agreement": {"margin": 4.0, "all methods": {"on_each_member's_sign": {"agree": 4, "disagree": 0}, "on_each_pair's_order": {"agree": 6, "disagree": 0}}, "PBE0-D3(BJ) against ωB97M-V": {"on_each_member's_sign": {"agree": 4, "disagree": 0}, "on_each_pair's_order": {"agree": 6, "disagree": 0}, "mean_difference": -24.2, "mean_absolute_difference_as_percent_of_the_mean_size": 6.6, "mean_absolute_difference_in_changes_between_members_as_percent_of_their_mean_size": 9.6}, "r²SCAN-D4 against ωB97M-V": {"on_each_member's_sign": {"agree": 4, "disagree": 0}, "on_each_pair's_order": {"agree": 6, "disagree": 0}, "mean_difference": -28.2, "mean_absolute_difference_as_percent_of_the_mean_size": 7.7, "mean_absolute_difference_in_changes_between_members_as_percent_of_their_mean_size": 12.8}, "ωB97M(2) against ωB97M-V": {"on_each_member's_sign": {"agree": 4, "disagree": 0}, "on_each_pair's_order": {"agree": 6, "disagree": 0}, "mean_difference": -4.12, "mean_absolute_difference_as_percent_of_the_mean_size": 1.3, "mean_absolute_difference_in_changes_between_members_as_percent_of_their_mean_size": 7.2}, "CCSD(T) against ωB97M-V": {"on_each_member's_sign": {"agree": 4, "disagree": 0}, "on_each_pair's_order": {"agree": 6, "disagree": 0}, "mean_difference": -4.85, "mean_absolute_difference_as_percent_of_the_mean_size": 1.9, "mean_absolute_difference_in_changes_between_members_as_percent_of_their_mean_size": 9.1}}}, {"quantity": "the length of the bond that breaks, in Å", "methods_and_checks": ["Relaxed in PBE0-D3(BJ), in the DFT code. On 33 measured gas-phase bond lengths, PBE0-D3(BJ) is off by a mean of 0.009 Å (0.5%), and passes the marks that were set beforehand."], "members": [{"member": "BH(NMe2)2", "PBE0-D3(BJ)": 1.202}, {"member": "AlH(NMe2)2", "PBE0-D3(BJ)": 1.58}, {"member": "GaH(NMe2)2", "PBE0-D3(BJ)": 1.542}, {"member": "InH(NMe2)2", "PBE0-D3(BJ)": 1.708}]}]}